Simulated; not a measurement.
{"formula": "MgCd4O5", "space_group": "I4/mmm", "property": "lattice thermal conductivity", "of": {"temperature_K": 600}, "method": {"name": "the phonons' Boltzmann equation by relaxation times, with three-phonon and isotope scattering, and wave-like tunnelling between branches, on forces from r²SCAN", "program": "The DFT code and phono3py 4.13, with our own scripts for the force constants", "known_error": "In our tests near 300 K, some in PBEsol, crystals that were too anharmonic for this method or had imaginary modes came out at 0.3 to 4 times the measured value."}, "notes": ["Mg and Cd are ordered here on sites with like surroundings, over which a real sample may mix them at random. The conductivity is the ordered model's. Scattering by disorder is left out, so the disordered alloy's may be several times lower, above all where it mixes unlike masses.", "An element's sites are numbered in the order in which the structure lists them.", "The remaining notes are on the crystal's structure and ground state.", "Another structure of this formula, one from Alexandria in space group I4/m, lies 15 meV per atom below the crystal.", "The gap of an oxide of Zn, Cd, In or tetravalent Sn in r²SCAN is often half the real one."], "caution": "Some of these results are doubtful; see the notes after them.", "values": {"conductivity_W_per_m_K": null}, "structure": {"cell": {"a": 3.281, "c": 23.119}, "sites": [["Mg", "2a", 0, 0, 0], ["Cd", "4e", 0, 0, 0.1977], ["Cd", "4e", 0, 0, 0.4029], ["O", "2b", 0, 0, 0.5], ["O", "4e", 0, 0, 0.0924], ["O", "4e", 0, 0, 0.3008]], "relaxed_in": "r²SCAN", "starting_structure": "a calculated one from the Alexandria database"}, "ground_state": {"method": "r²SCAN", "program": "dft", "energy_above_hull_meV_per_atom": 60, "magnetic_order": "none"}, "notes_on_the_results": {"notes": ["The conductivity isn't settled, since the fitted force constants give imaginary phonons, among them one of 15i cm⁻¹ at Γ, moving the atoms mostly perpendicular to c, with 54% of its kinetic energy on O (53% on O1) and 44% on Mg, so the crystal may be unstable at 0 K in this method, though the error from the fit or the k-points can be as large in a soft mode.", "With the imaginary modes simply left out, phono3py gives 1.5 W/(m K) at 600 K, as a mean over directions, with principal values from 0.78 to 1.8. That is by relaxation times and tunnelling, and without four-phonon scattering. It may be far off, and counts as no value. In our test in DFT, five real crystals with modes of up to 110i cm⁻¹ came out at 0.3 to 1.9 times their measured conductivities.", "Its harmonic spectrum, by frozen waves, leaves it unsettled whether any mode is imaginary. The lowest came out at 11i cm⁻¹ at Γ."]}, "run_times": {"this_property": ["Drawing of randomly displaced supercells: 1 s on 4 vCPUs (Intel Xeon).", "r²SCAN single point, 86 runs: from 14 s (30 atoms, 48 k-points) to 55 s (50 atoms, 75 k-points) on 16 vCPUs (AMD EPYC), summing to 40 min.", "r²SCAN DFPT permittivity and Born charges with their ground state (10 atoms, 200 k-points, further k-points of its own for the field's response): 36 s on 16 vCPUs (AMD EPYC).", "phono3py, harmonic phonons, after a fit of force constants to given forces (10 atoms, 1,014 q-points): 24 s on 16 vCPUs (AMD EPYC).", "phono3py, phonon Boltzmann transport by relaxation times with three-phonon scattering, after a fit of force constants to given forces (10 atoms, 1,014 q-points): 2.2 min on 16 vCPUs (AMD EPYC).", "Together these used 12 vCPU-hours."]}}